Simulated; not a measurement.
{"material": "amorphous Si₀.₇Zr₀.₃O₂ on monolayer WS₂", "family": "amorphous insulators on monolayer channels", "design": {"channel": "WS2", "host": "Si", "guest": "Zr", "share": 0.3, "nitrogen": 0}, "what": "one periodic stack of amorphous Si₀.₇Zr₀.₃O₂ and monolayer WS₂, with two interfaces", "formula": "W12Zr12H8O84S24Si28", "method": "A stack is periodic, with one perfect trigonal prismatic sheet of 12 formula units between the two faces of a film of the insulator. The film was melted and quenched alone by the learned potential PET-MAD, with every mass set to 25 u, and four hydrogens on each face, which extra anions balance (two H₂O in an oxide). Restraints kept it within 21 Å, the anions apart, and each hydrogen on an anion near its face. That potential, with D3's dispersion, laid the sheet on the film and set the stack's height. Then r²SCAN+rVV10 relaxed its atoms for up to about eight steps at Γ, and r²SCAN at one other k-point lined up the sheet and the film's middle by the potentials at their atoms. The insulator's edges are medians over 6 cells of the glass alone, which PET-MAD quenched and r²SCAN relaxed. They are from PBE0 with 1/ε∞ of exact exchange, in one snapshot of PET-MAD's zero-point and 300 K vibrations. The sheet is cut from the 2H crystal, as r²SCAN+rVV10 relaxes that. Its edges are the free sheet's in HSE06, each moved as spin–orbit coupling moves r²SCAN's. The code is our DFT code, but for the crystal, the spin–orbit shifts and the glass's ε∞, which are VASP's.", "check_against_measurements": {"summary": "This method failed its check, against 20 barriers for holes by photoemission on MoS₂ and WS₂ of one or more layers. A change of insulator was 1.31 eV off (root mean square), where 0.5 was allowed and predicting no change gives 1.28. The values were 1.0 eV off, and the worst, one each of TiO₂ and ZnO, 2.5 eV. Three changes of channel on silica were 0.95 eV off, against 0.57. Six conduction edges by internal photoemission were from 0.4 eV too low to 1.4 eV too high. These figures are from before hydrogen was tethered to the anions in the melt. The channel's gap, which the barrier for electrons subtracts, is unchecked, as are the density, the permittivity and the bonds.", "properties": {}}, "caveats": ["The barriers rest on the dipoles of the film's faces, which the potential and the assumed amount of hydrogen set, and the standard errors leave that out. The potential feels no long-range field, and nothing keeps a film unpolarised. So a stack's barriers are for the film's middle, between faces whose own can differ by 2 eV. An insulator that is grown on a sheet may meet it quite differently, and its screening of the sheet's gap isn't included.", "A stack has a gap if r²SCAN gives it over 0.3 eV at its one k-point. The others are averaged in, and the mean is unsound if they are the majority.", "By our own rule, a cell is partly crystallised if its cations' strongest Bragg peak is over half a perfect crystal's. Glassy ones have 0.15 to 0.4 of it, and some lie between.", "The hybrid's gaps of these glasses can miss those of real films by about 2 eV either way. Silica's is 9.9 eV against a measured 8.9 (Afanas'ev and Stesmans, 2000).", "The quick quench leaves defects in some films, such as molecules of water, or silicon with under four anions."], "against_photoemission": "This very pair wasn't compared. In the check's SiO₂ on monolayer WS₂, the barrier for holes is 0.97 eV above one group's measured value. In the check's SiO₂ on multilayer WS₂, the insulator's conduction edge over the channel's valence edge is 0.59 eV above one group's measured value, and the barrier for holes is 0.85 eV above one group's measured value. This design may miss by another amount.", "this_stack": {"electron_barrier_ev": 2.355, "hole_barrier_ev": 3.746, "r2scan_gap_at_one_k_point_ev": 2.489}, "mean_of_all_stacks": {"electron_barrier_ev": 2.302, "hole_barrier_ev": 3.799, "percent_with_a_gap": 100.0}, "partly_crystallised": false, "strongest_bragg_peak_of_the_cations": 0.262, "closest_pair_across_without_hydrogen": {"atoms": "S–O", "angstrom": 2.93}, "hydrogens_on_no_anion": 0, "oxygens_with_two_or_more_hydrogens": 0, "silicons_with_under_four_anions": 0, "quench_ps": 13.8, "structure_from_learned_potential": {"lattice_angstrom": [[10.97, 0.0, 0.0], [-5.485, 9.5, 0.0], [0.0, 0.0, 27.956]], "sites_fractional": [["W", 0.1665, 0.6665, 0.0552], ["S", 0.8326, 0.3318, 0.9992], ["S", 0.8333, 0.3329, 0.1107], ["W", 0.3327, 0.9993, 0.0555], ["S", 0.9997, 0.666, 0.9992], ["S", 0.9991, 0.6658, 0.1106], ["W", 0.1662, 0.1656, 0.0554], ["S", 0.832, 0.8327, 0.9994], ["S", 0.8329, 0.8324, 0.1111], ["W", 0.3324, 0.4987, 0.0559], ["S", 0.9993, 0.1654, 0.9995], ["S", 0.9995, 0.1661, 0.1112], ["W", 0.4999, 0.8331, 0.0558], ["S", 0.1665, 0.4993, 1.0], ["S", 0.1656, 0.4999, 0.1112], ["W", 0.4995, 0.3326, 0.0553], ["S", 0.1666, 0.9996, 0.9993], ["S", 0.1657, 0.999, 0.1114], ["W", 0.6665, 0.6657, 0.0554], ["S", 0.3327, 0.3332, 0.9996], ["S", 0.3331, 0.3327, 0.1114], ["W", 0.8331, 0.9994, 0.0555], ["S", 0.4992, 0.6653, 0.0007], ["S", 0.5, 0.6662, 0.1115], ["W", 0.6666, 0.1661, 0.0556], ["S", 0.3344, 0.8329, 0.9996], ["S", 0.3327, 0.8326, 0.1113], ["W", 0.8325, 0.4988, 0.0549], ["S", 0.5001, 0.1656, 0.9997], ["S", 0.5002, 0.1666, 0.1114], ["W", 0.9997, 0.8332, 0.0551], ["S", 0.666, 0.4994, 0.9993], ["S", 0.6664, 0.4994, 0.1107], ["W", 0.9993, 0.3321, 0.0553], ["S", 0.6663, 1.0, 0.0004], ["S", 0.6668, 0.9998, 0.1116], ["O", 0.8655, 0.4982, 0.7547], ["O", 0.8912, 0.2487, 0.7709], ["O", 0.6218, 0.5113, 0.7595], ["O", 0.607, 0.663, 0.5342], ["O", 0.9721, 0.297, 0.5574], ["O", 0.4131, 0.1276, 0.4136], ["Zr", 0.0192, 0.1097, 0.3832], ["Zr", 0.7192, 0.9461, 0.8609], ["Si", 0.6696, 0.0594, 0.3956], ["Si", 0.9278, 0.3932, 0.7397], ["Zr", 0.3273, 0.429, 0.3697], ["O", 0.8687, 0.7431, 0.7711], ["O", 0.5819, 0.7505, 0.4494], ["Si", 0.8628, 0.1262, 0.5644], ["O", 0.6811, 0.4542, 0.3395], ["O", 0.3572, 0.4728, 0.7353], ["Si", 0.3087, 0.1616, 0.4434], ["O", 0.2385, 0.2233, 0.4037], ["O", 0.0725, 0.5236, 0.868], ["O", 0.0046, 0.1279, 0.7145], ["O", 0.4632, 0.3305, 0.6946], ["Zr", 0.1119, 0.8531, 0.3231], ["O", 0.6991, 0.2029, 0.2246], ["Si", 0.9767, 0.4157, 0.521], ["Si", 0.2406, 0.6126, 0.8568], ["Zr", 0.4531, 0.6457, 0.5931], ["O", 0.9247, 0.0265, 0.5581], ["Si", 0.5363, 0.3664, 0.3069], ["Si", 0.7876, 0.5926, 0.7431], ["O", 0.5074, 0.4968, 0.3996], ["O", 0.5988, 0.1399, 0.6143], ["O", 0.849, 0.988, 0.7875], ["O", 0.3128, 0.9327, 0.3442], ["Zr", 0.6233, 0.9941, 0.6554], ["O", 0.7076, 0.521, 0.5006], ["O", 0.5876, 0.0044, 0.446], ["Si", 0.6762, 0.3693, 0.5163], ["O", 0.897, 0.4373, 0.3811], ["O", 0.1487, 0.2322, 0.5061], ["Si", 0.4862, 0.1311, 0.5756], ["O", 0.5623, 0.946, 0.8218], ["O", 0.9072, 0.065, 0.3221], ["O", 0.4731, 0.0342, 0.5302], ["O", 0.4248, 0.7241, 0.5317], ["O", 0.8236, 0.8354, 0.8545], ["O", 0.9597, 0.652, 0.3285], ["O", 0.7952, 0.6554, 0.5886], ["O", 0.726, 0.7743, 0.3241], ["Si", 0.3093, 0.3533, 0.5102], ["O", 0.3431, 0.9186, 0.7676], ["O", 0.1058, 0.5657, 0.5363], ["O", 0.734, 0.0895, 0.5267], ["O", 0.9742, 0.3898, 0.4646], ["O", 0.9229, 0.0177, 0.4414], ["O", 0.8394, 0.1303, 0.8891], ["Si", 0.7129, 0.5685, 0.6363], ["O", 0.5836, 0.8213, 0.6267], ["O", 0.2976, 0.7782, 0.8499], ["Si", 0.4911, 0.6631, 0.4937], ["O", 0.5975, 0.834, 0.9124], ["O", 0.826, 0.4013, 0.542], ["O", 0.211, 0.2454, 0.6501], ["Si", 0.9539, 0.3471, 0.408], ["O", 0.5934, 0.1139, 0.3602], ["O", 0.7936, 0.6343, 0.6865], ["O", 0.4226, 0.4186, 0.3092], ["Si", 0.8447, 0.4892, 0.3347], ["O", 0.5517, 0.545, 0.6322], ["O", 0.3331, 0.6025, 0.901], ["Zr", 0.1955, 0.9138, 0.6458], ["O", 0.3626, 0.5028, 0.481], ["O", 0.5508, 0.2945, 0.5568], ["Si", 0.2634, 0.5411, 0.7521], ["O", 0.2663, 0.5431, 0.81], ["Zr", 0.016, 0.0047, 0.4985], ["O", 0.0775, 0.9755, 0.8083], ["Si", 0.7393, 0.3621, 0.2416], ["O", 0.3612, 0.4086, 0.5661], ["O", 0.0893, 0.3437, 0.3851], ["O", 0.4131, 0.9315, 0.6763], ["O", 0.1682, 0.784, 0.5941], ["O", 0.6524, 0.2488, 0.4784], ["O", 0.0651, 0.965, 0.3623], ["O", 0.0491, 0.969, 0.6464], ["O", 0.1588, 0.7785, 0.6997], ["O", 0.3473, 0.1048, 0.6054], ["O", 0.3932, 0.6312, 0.3622], ["O", 0.8406, 0.3967, 0.2879], ["Si", 0.4575, 0.4022, 0.7442], ["O", 0.8331, 0.1804, 0.4034], ["Si", 0.314, 0.8238, 0.7183], ["Si", 0.6105, 0.0882, 0.4949], ["O", 0.0998, 0.4754, 0.7359], ["O", 0.8157, 0.1306, 0.6194], ["Zr", 0.5871, 0.6972, 0.3814], ["O", 0.4428, 0.2018, 0.3217], ["O", 0.598, 0.3696, 0.2531], ["O", 0.6747, 0.9445, 0.2687], ["O", 0.8891, 0.7929, 0.5071], ["O", 0.7241, 0.0246, 0.7157], ["O", 0.1163, 0.9072, 0.2567], ["O", 0.3788, 0.283, 0.785], ["O", 0.1907, 0.0218, 0.4696], ["O", 0.3823, 0.0505, 0.8399], ["Zr", 0.2725, 0.0766, 0.7857], ["Si", 0.7593, 0.6662, 0.5323], ["Si", 0.1136, 0.1055, 0.6818], ["O", 0.8501, 0.3213, 0.6904], ["O", 0.9985, 0.5218, 0.6219], ["Zr", 0.4047, 0.3203, 0.6271], ["Si", 0.8681, 0.1023, 0.7457], ["O", 0.3476, 0.7013, 0.7312], ["O", 0.6902, 0.4117, 0.6328], ["Si", 0.9084, 0.8782, 0.8052], ["Si", 0.7526, 0.9305, 0.3155], ["Si", 0.4336, 0.0873, 0.3597], ["O", 0.8216, 0.4811, 0.2005], ["Zr", 0.8252, 0.3403, 0.6229], ["O", 0.6686, 0.9295, 0.3677], ["O", 0.218, 0.0662, 0.7136], ["Si", 0.1394, 0.624, 0.592], ["O", 0.2691, 0.6129, 0.615], ["Si", 0.4082, 0.9251, 0.8236], ["O", 0.3963, 0.2851, 0.4832], ["H", 0.6974, 0.0379, 0.2585], ["H", 0.6243, 0.1599, 0.2014], ["H", 0.1089, 0.9768, 0.2384], ["H", 0.9198, 0.5129, 0.1963], ["H", 0.0368, 0.5619, 0.8915], ["H", 0.506, 0.749, 0.9122], ["H", 0.3104, 0.5102, 0.9117], ["H", 0.8961, 0.2238, 0.8768]]}, "structure_after_r2scan": {"lattice_angstrom": [[10.97, 0.0, 0.0], [-5.485, 9.5, 0.0], [0.0, 0.0, 27.956]], "sites_fractional": [["W", 0.1832, 0.6542, 0.0564], ["S", 0.8492, 0.3198, 0.0004], ["S", 0.8499, 0.3209, 0.1126], ["W", 0.3493, 0.9867, 0.0567], ["S", 0.0162, 0.6537, 0.0002], ["S", 0.0164, 0.654, 0.1122], ["W", 0.1828, 0.1537, 0.0568], ["S", 0.849, 0.8209, 0.0004], ["S", 0.8496, 0.82, 0.1128], ["W", 0.3496, 0.4868, 0.0571], ["S", 0.0159, 0.1531, 0.0006], ["S", 0.0163, 0.1536, 0.1131], ["W", 0.5164, 0.8207, 0.0568], ["S", 0.1821, 0.4856, 0.0011], ["S", 0.1823, 0.4872, 0.1128], ["W", 0.5161, 0.3207, 0.0565], ["S", 0.1831, 0.9874, 0.0004], ["S", 0.1824, 0.9866, 0.1127], ["W", 0.6828, 0.6537, 0.0566], ["S", 0.3492, 0.3205, 0.0006], ["S", 0.3497, 0.3201, 0.113], ["W", 0.8496, 0.9872, 0.057], ["S", 0.5157, 0.6533, 0.0011], ["S", 0.5166, 0.6539, 0.1131], ["W", 0.6832, 0.154, 0.0569], ["S", 0.3503, 0.8208, 0.0003], ["S", 0.3492, 0.8202, 0.1128], ["W", 0.8491, 0.4869, 0.0564], ["S", 0.5164, 0.1535, 0.0006], ["S", 0.5159, 0.154, 0.1128], ["W", 0.016, 0.8207, 0.0564], ["S", 0.6825, 0.4871, 0.0003], ["S", 0.6824, 0.487, 0.1124], ["W", 0.0155, 0.3194, 0.0568], ["S", 0.6835, 0.9882, 0.0013], ["S", 0.6828, 0.9872, 0.1132], ["O", 0.8572, 0.4995, 0.7539], ["O", 0.885, 0.2517, 0.7702], ["O", 0.6143, 0.515, 0.7587], ["O", 0.6036, 0.6665, 0.5333], ["O", 0.9671, 0.3, 0.5578], ["O", 0.4104, 0.135, 0.412], ["Zr", 0.0128, 0.1127, 0.383], ["Zr", 0.7139, 0.95, 0.8612], ["Si", 0.665, 0.0609, 0.3954], ["Si", 0.9202, 0.395, 0.7389], ["Zr", 0.3224, 0.4314, 0.3661], ["O", 0.8611, 0.7455, 0.7704], ["O", 0.5799, 0.7531, 0.4483], ["Si", 0.8579, 0.1288, 0.5641], ["O", 0.6781, 0.4614, 0.3396], ["O", 0.3486, 0.4747, 0.7352], ["Si", 0.3048, 0.1676, 0.4417], ["O", 0.2333, 0.2283, 0.4024], ["O", 0.0693, 0.5362, 0.87], ["O", 0.9998, 0.1316, 0.7145], ["O", 0.4563, 0.3346, 0.6937], ["Zr", 0.1063, 0.8574, 0.323], ["O", 0.703, 0.2066, 0.2262], ["Si", 0.9727, 0.4184, 0.521], ["Si", 0.236, 0.6164, 0.8571], ["Zr", 0.4501, 0.6508, 0.592], ["O", 0.9206, 0.0297, 0.5576], ["Si", 0.5373, 0.3728, 0.3051], ["Si", 0.7803, 0.5949, 0.7426], ["O", 0.498, 0.4957, 0.3983], ["O", 0.5929, 0.1422, 0.6135], ["O", 0.8438, 0.9913, 0.7874], ["O", 0.3088, 0.9393, 0.3429], ["Zr", 0.6174, 0.9971, 0.6553], ["O", 0.7037, 0.5239, 0.4999], ["O", 0.5823, 0.0054, 0.4457], ["Si", 0.6722, 0.372, 0.5154], ["O", 0.8871, 0.4386, 0.3833], ["O", 0.1431, 0.2373, 0.5046], ["Si", 0.481, 0.1339, 0.5748], ["O", 0.5641, 0.9583, 0.8198], ["O", 0.9028, 0.0682, 0.3217], ["O", 0.4683, 0.0367, 0.5295], ["O", 0.4238, 0.7307, 0.5307], ["O", 0.8152, 0.8364, 0.8541], ["O", 0.9575, 0.6549, 0.3301], ["O", 0.7902, 0.6566, 0.5879], ["O", 0.7213, 0.7772, 0.3229], ["Si", 0.3042, 0.3576, 0.5093], ["O", 0.341, 0.9247, 0.7665], ["O", 0.1016, 0.5685, 0.5363], ["O", 0.73, 0.0934, 0.5262], ["O", 0.9707, 0.3903, 0.4649], ["O", 0.918, 0.0191, 0.4414], ["O", 0.8379, 0.1309, 0.8902], ["Si", 0.7067, 0.5697, 0.6356], ["O", 0.5802, 0.8257, 0.6256], ["O", 0.3002, 0.7824, 0.8478], ["Si", 0.4882, 0.6674, 0.4927], ["O", 0.5839, 0.8377, 0.9101], ["O", 0.8216, 0.4043, 0.5413], ["O", 0.2046, 0.2479, 0.6494], ["Si", 0.9485, 0.3494, 0.4081], ["O", 0.5895, 0.1155, 0.3597], ["O", 0.7868, 0.6363, 0.6858], ["O", 0.423, 0.4249, 0.3065], ["Si", 0.8405, 0.4924, 0.3359], ["O", 0.5462, 0.5476, 0.6311], ["O", 0.3292, 0.6025, 0.8999], ["Zr", 0.1902, 0.9174, 0.6458], ["O", 0.3586, 0.5079, 0.4808], ["O", 0.546, 0.2969, 0.5556], ["Si", 0.2542, 0.5427, 0.752], ["O", 0.2519, 0.5418, 0.8097], ["Zr", 0.0132, 0.0077, 0.4979], ["O", 0.0707, 0.9764, 0.8077], ["Si", 0.7443, 0.3663, 0.2423], ["O", 0.356, 0.411, 0.5652], ["O", 0.0835, 0.3477, 0.3843], ["O", 0.4066, 0.9329, 0.6755], ["O", 0.165, 0.7878, 0.5939], ["O", 0.6482, 0.2513, 0.4775], ["O", 0.0594, 0.9676, 0.3635], ["O", 0.0435, 0.9721, 0.6461], ["O", 0.1526, 0.782, 0.6996], ["O", 0.3418, 0.1078, 0.6044], ["O", 0.3917, 0.6346, 0.3602], ["O", 0.8385, 0.3974, 0.2905], ["Si", 0.4503, 0.4053, 0.7437], ["O", 0.8288, 0.1817, 0.4038], ["Si", 0.308, 0.8267, 0.718], ["Si", 0.6058, 0.0907, 0.4943], ["O", 0.092, 0.4777, 0.7341], ["O", 0.8093, 0.1327, 0.6189], ["Zr", 0.5839, 0.6974, 0.3802], ["O", 0.4435, 0.2084, 0.3201], ["O", 0.6042, 0.3776, 0.2524], ["O", 0.6674, 0.9482, 0.2691], ["O", 0.8862, 0.7954, 0.5068], ["O", 0.7193, 0.0268, 0.7152], ["O", 0.1048, 0.9097, 0.2574], ["O", 0.3728, 0.2853, 0.7843], ["O", 0.1886, 0.0277, 0.4687], ["O", 0.3766, 0.0532, 0.8392], ["Zr", 0.2667, 0.079, 0.7857], ["Si", 0.7553, 0.6687, 0.5318], ["Si", 0.1082, 0.1086, 0.6816], ["O", 0.8416, 0.322, 0.6897], ["O", 0.9932, 0.5248, 0.6215], ["Zr", 0.3979, 0.3227, 0.6263], ["Si", 0.8627, 0.1052, 0.7456], ["O", 0.3402, 0.7036, 0.7316], ["O", 0.6837, 0.4127, 0.632], ["Si", 0.9011, 0.8799, 0.8049], ["Si", 0.748, 0.9341, 0.3149], ["Si", 0.4314, 0.0934, 0.3583], ["O", 0.8341, 0.4854, 0.2024], ["Zr", 0.8203, 0.3425, 0.6222], ["O", 0.6661, 0.9319, 0.3678], ["O", 0.2133, 0.0692, 0.7129], ["Si", 0.1348, 0.6271, 0.592], ["O", 0.2655, 0.6164, 0.6145], ["Si", 0.4075, 0.931, 0.8224], ["O", 0.3916, 0.2903, 0.4819], ["H", 0.6903, 0.0413, 0.2581], ["H", 0.6444, 0.1689, 0.1983], ["H", 0.0965, 0.9637, 0.2321], ["H", 0.9334, 0.5193, 0.2011], ["H", 0.0372, 0.5757, 0.8944], ["H", 0.4968, 0.748, 0.9119], ["H", 0.2835, 0.5281, 0.9232], ["H", 0.8898, 0.2298, 0.8831]]}, "definitions": "The barrier for holes is the channel's valence edge less the insulator's, and that for electrons is the insulator's conduction edge less the channel's. By our own rule, the glass's valence edge passes over one filled level for every 20 anions, which in oxides usually puts it 0.2 to 0.7 eV under the highest, and with nitrogen can put it further. Its conduction edge passes over up to as many empty levels that are spread over fewer than ten atoms.", "run_times": ["r²SCAN and HSE06 on the channel in our DFT code, 2 runs (3 to 12 atoms): 22 to 28 s each on 16 vCPUs (AMD EPYC, Intel Xeon).", "melt, quench and vibrations of the glass with PET-MAD, 6 runs (111 atoms): 1,100 to 2,789 s each on 4 vCPUs (AMD EPYC, Intel Xeon).", "r²SCAN relaxation of the glass in our DFT code, 6 runs (111 atoms): 137 to 367 s each on 16 vCPUs (AMD EPYC, Intel Xeon).", "levels of the glass in our DFT code, once with HSE06 and twice with dielectric-dependent PBE0, 6 runs (111 atoms): 236 to 490 s each on 16 vCPUs (AMD EPYC, Intel Xeon).", "melt and quench of the film with PET-MAD, 16 runs (132 atoms): 725 to 1,643 s each on 4 vCPUs (AMD EPYC, Intel Xeon).", "relaxation of the sheet on the film with PET-MAD and D3, 16 runs (168 atoms): 282 to 902 s each on 4 vCPUs (AMD EPYC, Intel Xeon).", "r²SCAN+rVV10 relaxation of the stack in our DFT code, 16 runs (168 atoms): 51 to 141 s each on 16 vCPUs (AMD EPYC, Intel Xeon)."]}